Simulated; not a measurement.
{"subject": "Segregation of F as an interstitial to the (211) twin boundary of CuAl2 (θ phase)", "series": ["Guests as interstitials at the (211) twin boundary of CuAl2 (θ phase), in which the guest changes", "F as an interstitial at the grain boundaries of CuAl2 (θ phase), in which the boundary changes"], "method": "Plane-wave PAW r²SCAN, at a cutoff of 570 eV, with no spin–orbit coupling, zero-point energy or entropy. The periodic cell has 144 sites and one guest for every 0.74 nm² of the boundary, 8.4 Å from its images. Its size is fixed, and its second boundary, whose atoms are held, is 14.1 Å away. The learned potential PET-MAD proposed forms at the boundary from 66 starts. r²SCAN relaxed 6 of those forms, mostly the likeliest to be lowest. The perfect crystal, in a cell of 96 sites, was searched likewise. Throughout, the perfect crystal included, the guest is an added atom. It may prefer another sort of site, which isn't compared here. A guest beside a vacancy wasn't tried, and a large one may lie lower there. Relaxations ran to 0.015 eV/Å, looser than the program's default, on 5 k-points with a Gaussian smearing of 0.25 eV. Each energy is a single point on 27 k-points, at a smearing of 0.15 eV, with a search for lower electronic states, extrapolated to no smearing. In those the program solves a few k-points and interpolates to the rest, which isn't its default, and the search's trials take a coarser mesh. The other cells' meshes are about as dense. The other methods are such single points on r²SCAN's lowest structures, scaled to their own volume of CuAl2: PBEsol (510 eV, lengths × 1.0011) and RPBE (510 eV, lengths × 1.0199). Neighbours are an element's atoms up to 1.25 times as far as its nearest. A Bader charge is left out where the program warned that the basins are ill-defined. A segregation energy is a form's energy less that of the guest's lowest form in the perfect crystal, so a negative one means that the boundary binds it. Whether the guest would dissolve or precipitate isn't tested.", "known_errors": "In our tests on 6 cases in conducting compounds, twice the area moved the lowest segregation energy by 0.03 eV on average (3% of the mean size, and at most 0.05 eV), and the change in the work of separation by 0.02 eV on average (2% of the mean size, and at most 0.03 eV). Harder searches on other potentials found a form over 0.05 eV lower, in the bulk or at the boundary, in 1 of 20 random cases, and on the faces in 1 of 20. The wider cells were of NiAl, RuAl and TiN, the searches were in those, ZrN and TaN, and neither had a silicide or an antisite. An added guest in a conducting compound has many forms. ", "lab_check": "Too few measurements could be compared to pass or fail our segregation energies in conducting compounds. Against the only one, a loosely measured free energy in NiAl, r²SCAN bound the guest too strongly, by 438% of the measured size.", "clean_boundary": {"method": "r²SCAN", "crystal": "θ phase", "disorientation_deg": 68.16, "energy_J_m2": 0.283, "excess_volume_A": -0.0, "work_of_separation_J_m2": 2.2, "roomiest_hole_radius_A": 2.11, "roomiest_hole_radius_in_the_bulk_A": 1.85, "repeat_in_coincidence_cells": 1, "found_by": "A search of 873 trials on interatomic potentials, ranked by the learned PET-MAD, varied the grains' slide, the boundary's number of atoms and its repeat, at the crystal's composition. r²SCAN relaxed the lowest candidates, and this is the lowest of those that ended soundly, or the simplest that ties with it."}, "in_the_perfect_crystal": [{"form": "interstitial", "r²SCAN": {"nearest_site_of_the_clean_cell_A": 1.35, "guest_to_neighbours_A": {"Al": [1.77, 1.77]}, "guest_Voronoi_volume_A3": 12.7, "largest_move_of_the_host_A": 0.42, "guest_Bader_charge_e": -1.06}}, {"form": "interstitial", "r²SCAN": {"nearest_site_of_the_clean_cell_A": 1.43, "guest_to_neighbours_A": {"Al": [1.81, 1.81], "Cu": [2.35, 2.35]}, "guest_Voronoi_volume_A3": 11.2, "largest_move_of_the_host_A": 0.38, "guest_Bader_charge_e": -1.05, "above_the_lowest_eV": 1.2}}], "at_the_boundary": [{"form": "interstitial, 0.4 Å from the plane", "such_places_per_nm2": 2.71, "r²SCAN": {"nearest_site_of_the_clean_cell_A": 1.51, "guest_to_neighbours_A": {"Al": [1.89, 1.91, 2.09]}, "guest_Voronoi_volume_A3": 13.6, "largest_move_of_the_host_A": 0.42, "segregation_energy_eV": -0.47}}, {"form": "interstitial, 1.9 Å from the plane", "such_places_per_nm2": 2.71, "r²SCAN": {"nearest_site_of_the_clean_cell_A": 1.36, "guest_to_neighbours_A": {"Al": [1.8, 1.81]}, "guest_Voronoi_volume_A3": 13.1, "largest_move_of_the_host_A": 0.45, "segregation_energy_eV": -0.2}}, {"form": "interstitial, 3.3 Å from the plane", "such_places_per_nm2": 2.71, "r²SCAN": {"nearest_site_of_the_clean_cell_A": 1.33, "guest_to_neighbours_A": {"Al": [1.77, 1.77]}, "guest_Voronoi_volume_A3": 12.8, "largest_move_of_the_host_A": 0.44, "segregation_energy_eV": -0.03}}, {"form": "interstitial, 1.0 Å from the plane", "such_places_per_nm2": 2.71, "r²SCAN": {"nearest_site_of_the_clean_cell_A": 1.39, "guest_to_neighbours_A": {"Al": [1.79, 1.8]}, "guest_Voronoi_volume_A3": 13.0, "largest_move_of_the_host_A": 0.41, "segregation_energy_eV": 0.01}}, {"form": "interstitial, 3.6 Å from the plane", "such_places_per_nm2": 2.71, "r²SCAN": {"nearest_site_of_the_clean_cell_A": 1.33, "guest_to_neighbours_A": {"Al": [1.78, 1.78]}, "guest_Voronoi_volume_A3": 12.7, "largest_move_of_the_host_A": 0.45, "segregation_energy_eV": 0.02}}, {"form": "interstitial, 2.5 Å from the plane", "such_places_per_nm2": 2.71, "r²SCAN": {"nearest_site_of_the_clean_cell_A": 1.22, "guest_to_neighbours_A": {"Al": [1.75, 1.78]}, "guest_Voronoi_volume_A3": 12.6, "largest_move_of_the_host_A": 0.61, "segregation_energy_eV": 0.3}}], "lowest_form": {"segregation_energy_eV": {"r²SCAN": -0.47, "PBEsol": -0.43, "RPBE": -0.38}, "agreement": "The methods agree on the sign. In r²SCAN, PBEsol and RPBE the boundary binds the guest. They span 0.09 eV, or 19% of the largest."}, "cohesion": {"method": "The cell is parted at the weakest cut that was found for the clean boundary (others may be as weak) by 13 Å of vacuum, with a dipole correction, and relaxed. The change in the work of separation is the guest's energy on the faces less that in its lowest form at the boundary (Rice and Wang's measure), so a positive one strengthens it and a negative one embrittles it. This is ideal brittle parting, with no plasticity, and it matters only as far as the guest gathers there. r²SCAN relaxed 7 of the potential's forms on the faces.", "lab_check": "Too few measurements could be compared to pass or fail our changes to cohesion in conducting compounds. r²SCAN had the right sign for 0 of 2 guests that mechanical tests find to strengthen NiAl's boundaries, or for 2 of 2 with the guest left where the cut finds it. No other compound was checked.", "with_the_guest_in_its_lowest_form_on_or_just_under_either_face": {"form": "added, 1.5 Å beyond the outermost plane of a face that ends in Al and Cu", "r²SCAN": {"guest_to_neighbours_A": {"Al": [1.67]}, "largest_move_of_the_host_A": 0.39, "guest_Bader_charge_e": -0.91, "change_in_work_function_eV": 0.61, "segregation_energy_eV": -1.4}, "change_in_work_of_separation_eV_per_guest": {"r²SCAN": -0.94, "PBEsol": -1.02, "RPBE": -1.16}, "at_this_coverage": {"r²SCAN": {"J_m2": -0.2, "percent_of_the_clean_work": -9.3}}, "agreement": "The methods agree on the sign. In r²SCAN, PBEsol and RPBE it lowers the work of separation of the boundary. They span 0.22 eV, or 19% of the largest."}, "with_the_guest_left_where_that_cut_finds_it": {"form": "added, 1.5 Å beyond the outermost plane of a face that ends in Al and Cu", "r²SCAN": {"guest_to_neighbours_A": {"Al": [1.68]}, "largest_move_of_the_host_A": 0.5, "guest_Bader_charge_e": -0.92, "change_in_work_function_eV": 0.58, "segregation_energy_eV": -1.27}, "change_in_work_of_separation_eV_per_guest": {"r²SCAN": -0.8, "PBEsol": -0.89, "RPBE": -1.05}, "at_this_coverage": {"r²SCAN": {"J_m2": -0.17, "percent_of_the_clean_work": -7.9}}, "agreement": "The methods agree on the sign. In r²SCAN, PBEsol and RPBE it lowers the work of this parting, which isn't the easiest. They span 0.25 eV, or 24% of the largest."}}, "structure": {"about": "The lowest form at the boundary, relaxed in r²SCAN, in Å, from the guest outwards. The boundary is normal to z.", "cell": [[6.84, -4.802, 0.0], [1.689, 9.603, 0.0], [0.0, 0.0, 28.107]], "atoms": "F 0.00 0.00 0.00; Al 1.16 1.01 -1.11; Al -0.84 -1.71 -0.17; Al -0.66 0.17 1.98; Al -2.30 1.39 -0.95; Al 2.48 -1.69 -0.63; Cu -2.82 -0.74 1.13; Al 1.92 2.15 1.44; Al 1.07 -2.73 1.44; Cu -2.90 -0.98 -1.34; Cu 3.29 0.65 -0.04; Al 2.58 -0.52 2.11; Cu -0.55 2.28 -2.43; Al 0.13 3.37 -0.32; Cu -1.27 -2.20 2.27; Al -1.37 -0.06 -3.15; Cu -0.42 2.61 2.22; Al 1.01 -1.65 -2.91; Cu -1.35 -2.51 -2.40; Cu 1.05 1.06 3.45; Cu 0.96 0.83 -3.58; Al -2.87 1.74 1.81; Al 0.08 -4.15 -1.00; Al 3.35 0.57 -2.71; Al 0.24 -1.28 4.15; Cu -2.09 3.84 -1.38; Cu -1.93 4.09 1.10; Al -2.80 -0.70 3.70; Al 1.84 3.17 -2.97; Cu 2.39 -4.18 -0.06; Al -1.27 1.45 4.44; Cu 0.20 -3.75 3.49; Al -2.90 2.67 -3.44; Al 0.39 4.97 1.73; Cu 2.57 -0.40 4.65; Cu 0.12 -3.98 -3.58; Cu 2.46 -0.62 -4.78; Al -3.70 -2.12 -3.42; Al 1.05 3.54 4.12; Al -0.53 2.36 -4.99; Al 2.43 -4.27 -2.66; Al 2.55 -2.88 4.05; Al 3.38 1.92 4.08; Al -1.36 -2.45 -4.98; Al -0.52 4.76 -3.14; Al 0.12 -0.31 -5.72; Al -1.93 4.10 3.66; Al -2.12 -3.38 4.43; Al 1.71 -5.33 2.12; Al -2.88 0.23 -5.33; Al 1.07 1.13 6.01; Al 2.47 1.85 -5.40; Al -1.25 6.07 -0.77; Al 1.63 -2.95 -5.38; Al -1.26 -1.01 6.35; Al 1.68 -6.53 -0.67; Al 0.23 -3.67 6.03; Al -2.01 6.52 1.88; Cu -2.76 2.94 5.82; Cu -3.60 -1.86 5.82; Cu -2.87 2.71 -5.96; Al 1.73 -1.55 6.76; Cu 1.72 -5.21 4.66; Cu -1.27 1.46 6.98; Cu -3.71 -2.10 -5.95; Al 0.97 4.49 -5.72; Cu -1.37 1.23 -7.12; Al -0.42 3.79 6.35; Cu 1.62 -5.42 -4.79; Al -3.62 0.61 6.46; Al -2.03 5.03 -5.33; Al 2.48 -0.55 -7.33; Al 2.56 3.24 6.76; Al 0.98 2.09 -7.62; Cu -2.11 -3.34 6.98; Al 0.15 -2.71 -7.61; Al -2.21 -1.09 -7.74; Cu 0.24 0.00 8.14; Cu -2.21 -3.56 -7.12; Cu 0.13 -0.25 -8.27; Al -1.36 3.71 -7.74; Al -2.77 5.41 6.46; Al -0.59 -2.33 8.76; Al 0.25 2.47 8.76; Al 2.58 0.86 8.70; Al 3.97 1.57 -8.06; Al 1.64 -5.35 -7.33; Al 3.13 -3.24 -8.06; Al -3.60 -1.79 8.37; Al -2.75 3.02 8.37; Al -2.11 0.35 9.10; Cu -0.61 -4.81 8.14; Cu 0.97 4.56 -8.27; Cu 1.75 -1.48 9.31; Al 1.74 -3.95 8.70; Cu 1.64 -1.70 -9.43; Al -1.37 1.26 -9.66; Al 1.68 0.77 -9.99; Cu 2.59 3.32 9.31; Cu 2.48 3.10 -9.43; Al -0.71 -1.40 -10.41; Al -2.22 -3.55 -9.66; Al -1.27 5.15 9.10; Al -3.70 -0.84 -9.96; Al 0.25 0.05 10.67; Al 0.84 -4.03 -9.99; Al 0.13 3.40 -10.40; Al -2.85 3.96 -9.96; Al -2.11 -2.04 10.94; Al -1.27 2.76 10.95; Cu 3.23 -2.92 10.51; Cu 4.08 1.89 10.51; Cu 4.00 1.64 -10.61; Cu 3.16 -3.16 -10.61; Al 3.20 -0.44 11.16; Al -0.60 -4.75 10.67; Al 1.75 2.15 11.43; Al 0.91 -2.65 11.43; Cu -2.10 0.44 11.65; Cu -2.22 0.09 -11.84; Al 1.63 -1.57 -11.96; Al 0.21 0.98 -12.17; Al 2.36 -5.24 11.16; Al 2.48 3.23 -11.96; Cu -0.58 -1.11 12.71; Al -0.63 -3.82 -12.17; Al -2.18 2.53 -12.35; Cu -1.26 5.24 11.65; Cu -1.37 4.90 -11.84; Al -3.03 -2.27 -12.35; Al 3.13 0.60 -12.65; Cu -0.70 -1.37 -12.95; Cu 0.27 3.69 12.71; Cu 0.14 3.43 -12.95; Al -0.61 1.43 13.37; Al 2.29 -4.20 -12.65; Al 1.66 -0.37 13.42; Al 3.26 -2.78 13.09; Al -1.46 -3.37 13.37; Al 4.11 2.02 13.09; Al -2.83 -0.63 13.72; Cu 1.77 2.06 13.99; Cu 0.92 -2.74 13.99; Al 0.81 -5.17 13.42; Al -1.98 4.17 13.72"}, "run_times": ["relaxations with the learned potential PET-MAD, which propose the guest's sites, 3 runs (96 to 144 atoms): 125 to 502 s each on 16 vCPUs (AMD EPYC, Intel Xeon).", "r²SCAN relaxation, 12 runs (96 to 145 atoms): 118 to 321 s each on 8 vCPUs (AMD EPYC, Intel Xeon).", "r²SCAN single point, with a search for lower electronic states, in the DFT code, 3 runs (96 to 97 atoms): 535 to 624 s each on 8 vCPUs (AMD EPYC).", "PBEsol stresses of the perfect crystal, for its lattice, in the DFT code (6 atoms): 51 s on 16 vCPUs (AMD EPYC).", "PBEsol single point, with a search for lower electronic states, in the DFT code, 2 runs (96 to 97 atoms): 182 to 199 s each on 8 vCPUs (AMD EPYC).", "RPBE stresses of the perfect crystal, for its lattice, in the DFT code (6 atoms): 49 s on 16 vCPUs (AMD EPYC).", "RPBE single point, with a search for lower electronic states, in the DFT code, 2 runs (96 to 97 atoms): 186 to 209 s each on 8 vCPUs (AMD EPYC).", "r²SCAN single point, with a search for lower electronic states, in the DFT code, 4 runs (144 to 145 atoms): 710 to 918 s each on 16 vCPUs (AMD EPYC).", "r²SCAN single point, with a search for lower electronic states, in the DFT code, 7 runs (144 to 145 atoms): 35 to 55 s each on one H200.", "PBEsol single point, with a search for lower electronic states, in the DFT code, 2 runs (144 to 145 atoms): 206 to 340 s each on 16 vCPUs (AMD EPYC, Intel Xeon).", "RPBE single point, with a search for lower electronic states, in the DFT code, 2 runs (144 to 145 atoms): 269 to 374 s each on 16 vCPUs (AMD EPYC, Intel Xeon).", "r²SCAN relaxation, 8 runs (144 to 145 atoms): 131 to 250 s each on 16 vCPUs (AMD EPYC, Intel Xeon).", "r²SCAN relaxation, 4 runs (144 atoms): 12 to 15 s each on one H200.", "r²SCAN single point, with a search for lower electronic states, in the DFT code, in which at least one calculation stopped for want of memory (144 atoms): 554 s on 16 vCPUs (AMD EPYC).", "PBEsol single point, with a search for lower electronic states, in the DFT code, 3 runs (144 to 145 atoms): 25 to 28 s each on one H200.", "RPBE single point, with a search for lower electronic states, in the DFT code, 3 runs (144 to 145 atoms): 26 to 32 s each on one H200."]}